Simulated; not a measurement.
{"formula": "Ti4Mo3Pt", "space_group": "Pmmm", "property": "plasma frequency and Fermi velocity", "method": {"name": "r²SCAN", "program": "The DFT code and BoltzTraP2 26.3.1", "known_error": "In our tests on 28 metals, its plasma frequencies missed the measured ones by 13% in the median and were mostly too high, most of all in the magnets Fe and FeSn, at 1.7 and 2.6 times the measured."}, "notes": ["BoltzTraP2 interpolated the bands from 5040 irreducible k-points. The sums over the Fermi surface are at 300 K, without spin–orbit coupling. The plasma frequency is Drude's, unscreened. All electrons are taken to have one mean free path λ, which isn't calculated. Correlations that make electrons heavier are left out."], "structure": {"cell": {"a": 3.168, "b": 4.491, "c": 8.76}, "sites": [["Ti", "1a", 0, 0, 0], ["Ti", "1c", 0, 0, 0.5], ["Ti", "2r", 0, 0.5, 0.2474], ["Mo", "1f", 0.5, 0.5, 0], ["Mo", "2s", 0.5, 0, 0.252], ["Pt", "1h", 0.5, 0.5, 0.5]], "relaxed_in": "r²SCAN", "starting_structure": "a calculated one from the Alexandria database"}, "values": {"plasma_frequency_eV": 5.63, "rms_fermi_velocity_1e5_m_per_s": 4.34, "resistivity_times_mean_free_path_1e-16_ohm_m2": 7.27, "lowest_plasma_frequency_eV": 4.58, "highest_plasma_frequency_eV": 6.69, "resistivity_times_mean_free_path_along_best_axis_1e-16_ohm_m2": 5.37, "resistivity_times_mean_free_path_along_worst_axis_1e-16_ohm_m2": 10.5}, "ground_state": {"method": "r²SCAN", "program": "dft", "energy_above_hull_meV_per_atom": 67, "magnetic_order": "none"}, "notes_on_the_results": {"notes": ["The plasma frequency is 6.69 eV along a, 5.43 along b and 4.58 along c, with a root mean square of 5.63. On their own k-mesh, these sums have 1.00 states per eV and atom at the Fermi level.", "The resistivity times λ is 5.37 × 10⁻¹⁶ Ω m² along a, 7.65 along b and 10.5 along c, with a harmonic mean of 7.27."]}, "run_times": {"this_property": ["r²SCAN single point with band energies (8 atoms, 378 k-points, bands at 115 k-points): 25 s on 4 vCPUs (AMD EPYC).", "r²SCAN single point with band energies, 12 runs (8 atoms, 378 k-points): from 9 s (bands at 288 k-points) to 19 s (bands at 1,260 k-points) on 16 vCPUs (AMD EPYC), summing to 2.8 min.", "BoltzTraP2, band interpolation and Boltzmann transport, 4 runs (8 atoms, 9 bands): from 5 s (115 irreducible k-points) to 23 s (1,881 irreducible k-points) on 4 vCPUs (AMD EPYC), summing to 43 s.", "BoltzTraP2, band interpolation and Boltzmann transport (8 atoms, 9 bands, 5,040 irreducible k-points): 90 s on 32 vCPUs (AMD EPYC).", "Together these used 98 vCPU-minutes."]}}